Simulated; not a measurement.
{"property": "formation energy and charge levels of a defect in a 2D semiconductor or insulator", "host": "monolayer WSe₂ (2H)", "formula": "WSe2", "defect": "Sb on a site of W", "symbol": "Sb_W", "series": ["Atoms on a site of W, in monolayer WSe₂, with what is put in changing", "Monolayers with Sb on the site of a cation, with the host changing"], "method": "Plane-wave PAW DFT in our DFT code, on a free-standing monolayer that repeats only in its plane, with no symmetry and no vibrations. r²SCAN+rVV10 made 66 rough relaxations in a cell of 48 sites at one k-point, from different sites, remade bonds, random moves and net spins, and from the lowest neutral shapes among 120 relaxations in the learned potential PET-MAD and in another. r²SCAN+rVV10 relaxed the lowest few at each charge in the main cell of 108 sites at Γ, and HSE06, which has no dispersion here, relaxed the lowest few of those, and each charge's shape at the next. r²SCAN+rVV10 also tried HSE06's lowest. rev-vdW-DF2 relaxed only r²SCAN+rVV10's lowest, or failing that HSE06's. Each of these three functionals has its own lattice, which is held. Forces were brought under 0.025 eV/Å. The charges from −2 to +2 were tried. The screened hybrid is a single point on HSE06's structure. It is r²SCAN with a share of exact exchange that follows the sheet's calculated screening, from 6% at short range to 100% at long range. Spin–orbit coupling is only in the values that name it, which are single points with any moment along the normal. Each listed charge's lowest state in the main cell was tested by our DFT code's search for lower electronic states. A charged cell is corrected to a lone defect by our own form of the dielectric-slab correction (after Komsa and others, Phys. Rev. X 4, 031044), with r²SCAN+rVV10's static polarisabilities and the far atoms' potentials.", "lab_check_and_known_error": "This kind missed its lab check for levels, sites and ionisation energies, and passed it for the type of doping. The levels were measured by tunnelling in Mo and W dichalcogenides on substrates, while these sheets are free, and are themselves uncertain by 0.1 to 0.35 eV. With spin–orbit shifts added, HSE06's one-electron levels missed 21 measured depths by 0.30 eV on average (14% of the gap, against a mark of 10%), mostly by being shallower, and ordered 87% of clearly different pairs rightly. Its charge transition levels missed 12 by 0.29 eV (15%), the screened hybrid's by 0.27 (14%), and both ordered only 55% rightly. HSE06 had the measured type of doping in 24 of 26 cases, and the site, shape or spin in 10 of 14, some of them measured on thicker crystals, and two hosts' ionisation energies missed by 3% on average. Before doubtful measurements were set aside those were 25 of 29, 10 of 15 and, for three hosts, 6%. No formation energy was checked against a measurement. In r²SCAN+rVV10, and mostly in Mo and W dichalcogenides, a cell about twice as large moved formation energies and levels by 0.02 eV on average (under 1% of the mean energy or gap), though a shallow carrier's can move by 0.2. In that functional VASP repeated 49 formation energies to 0.02 eV on average (0.7% of their mean size), and 99 levels to under 0.01 eV (0.3% of the gap). In 59 cases from across this kind, a search with three times the starts found an HSE06 state that was over 0.1 eV lower (4% of a typical gap) at 10 of 195 charges, by up to 0.85 eV, though at none in a Mo or W dichalcogenide.", "definitions": "A defect counts as named while its guests stay near their sites and no other atom leaves its own by most of a bond. Other defects of the same atoms, such as swaps, weren't searched in full. Charge transition levels are thermodynamic, between the lowest shapes and spins found at each charge, and include the weakly screened energy of charging a sheet in vacuum. Of the band gaps, only the screened hybrid's and G₀W₀'s have that energy too, so a level just beyond another method's edge (a negative depth) can be inside a free sheet's gap. The screened hybrid's depths can be a few tenths of an eV too large, as its gap is mostly wider than G₀W₀'s and lacks spin–orbit coupling. A substrate or a dielectric would narrow the gap, and make donors and acceptors shallower. A carrier spreads over the cell if its mean weight on the outer half of the atoms is over 60% of that on all. A charge that is only such a carrier isn't counted, and a method that doesn't hold a charge has no value for its levels. A defect that is positive at mid-gap acts as a donor, and one that is negative as an acceptor, while a neutral one may still be a deep trap. There two charges are given where a level lies within 0.1 eV, and a neutral defect's spread carrier counts as given up. The screening length is 2π times the in-plane polarisability. One-electron levels are Kohn–Sham eigenvalues above that method's valence band, aligned by the far atoms with no charge correction. They're among the ten bands on either side of the last filled one, less those that spread over the cell. Without spin or spin–orbit coupling each holds two electrons. HSE06's solid reservoirs have r²SCAN+rVV10's cells, which are scaled to its own minimum unless they hold layers, chains or molecules. In a limit that is rich in one of the host's elements, the monolayer sets the other's, and no further compound is considered. A method in which the monolayer is unstable against its elements has no such limits. Heights count from the bent sheet, and nearest atoms are in Å from the defect's middle, with z along the normal. Moments are Hirshfeld's. A small v is a vacancy.", "notes": ["Sb_W(+1) has another spin within 0.05 eV in HSE06, so its spin is undecided.", "Sb_W(+1) ended with other moments in r²SCAN+rVV10 with spin–orbit coupling than it started with.", "Sb_W(-1) has its Sb 0.20 Å from the site in r²SCAN+rVV10, from which rev-vdW-DF2 starts, against HSE06's 0.01.", "In HSE06 the level to the charge +2 lies well inside the valence band, and isn't listed.", "In HSE06 the charge +1 is stable over less than 0.15 eV, which is within the method's error.", "In the screened hybrid the charge -2 is stable over less than 0.15 eV, which is within the method's error."], "host_values": {"lattice_constants_Å": {"HSE06": [3.287], "r²SCAN+rVV10": [3.299], "rev-vdW-DF2": [3.304]}, "bonds_in_HSE06_Å": {"W–Se": [2.52]}, "band_gap_eV": {"HSE06": 2.08, "screened hybrid": 2.58, "r²SCAN+rVV10": 1.7, "rev-vdW-DF2": 1.6, "r²SCAN+rVV10 with spin–orbit coupling": 1.41, "G₀W₀ from r²SCAN, on HSE06's structure": 2.35}, "valence_band_from_the_vacuum_eV": {"HSE06": -5.47, "screened hybrid": -5.77, "r²SCAN+rVV10": -5.34, "rev-vdW-DF2": -5.31, "r²SCAN+rVV10 with spin–orbit coupling": -5.09}, "static_screening_length_in_r²SCAN+rVV10_Å": 44.1, "formation_energy_eV_per_formula_unit": {"HSE06": -1.94, "r²SCAN+rVV10": -1.62, "rev-vdW-DF2": -1.48}}, "formation_energy_when_neutral_eV": {"from solid Sb (R-3m) and bcc W": {"HSE06": 5.02, "r²SCAN+rVV10": 4.64, "rev-vdW-DF2": 4.47}, "on the two limits": "They are lower bounds, since a guest's own compounds with the host's elements may form first, which can raise them by several eV.", "W-rich, with Sb from solid Sb (R-3m)": {"HSE06": 5.02, "r²SCAN+rVV10": 4.64, "rev-vdW-DF2": 4.47}, "Se-rich, with Sb from solid Sb (R-3m)": {"HSE06": 3.08, "r²SCAN+rVV10": 3.02, "rev-vdW-DF2": 2.99}}, "charge_with_the_Fermi_level_at_mid_gap": {"HSE06": "0 or -1", "screened hybrid": "0 or -1", "r²SCAN+rVV10": "0 or -1", "rev-vdW-DF2": "0 or -1"}, "charges_stable_within_the_gap": {"HSE06": [1, 0, -1], "screened hybrid": [1, 0, -1, -2]}, "charge_transition_levels": [{"transition": "(+1/0)", "from_the_vacuum_eV": {"HSE06": -5.36, "screened hybrid": -5.39, "r²SCAN+rVV10": -5.38, "rev-vdW-DF2": -5.4, "r²SCAN+rVV10 with spin–orbit coupling": -5.25}, "above_the_valence_band_eV": {"HSE06": 0.11, "screened hybrid": 0.37, "r²SCAN+rVV10": -0.03, "rev-vdW-DF2": -0.08, "r²SCAN+rVV10 with spin–orbit coupling": -0.16}, "below_the_conduction_band_eV": {"HSE06": 1.96, "screened hybrid": 2.2, "r²SCAN+rVV10": 1.73, "rev-vdW-DF2": 1.68, "r²SCAN+rVV10 with spin–orbit coupling": 1.57}}, {"transition": "(0/-1)", "from_the_vacuum_eV": {"HSE06": -4.46, "screened hybrid": -4.46, "r²SCAN+rVV10": -4.47, "rev-vdW-DF2": -4.53, "r²SCAN+rVV10 with spin–orbit coupling": -4.42}, "above_the_valence_band_eV": {"HSE06": 1.01, "screened hybrid": 1.31, "r²SCAN+rVV10": 0.88, "rev-vdW-DF2": 0.79, "r²SCAN+rVV10 with spin–orbit coupling": 0.67}, "below_the_conduction_band_eV": {"HSE06": 1.06, "screened hybrid": 1.27, "r²SCAN+rVV10": 0.82, "rev-vdW-DF2": 0.81, "r²SCAN+rVV10 with spin–orbit coupling": 0.74}}, {"transition": "(-1/-2)", "from_the_vacuum_eV": {"HSE06": -3.21, "screened hybrid": -3.24, "r²SCAN+rVV10": -3.24, "rev-vdW-DF2": -3.34, "r²SCAN+rVV10 with spin–orbit coupling": -3.23}, "above_the_valence_band_eV": {"HSE06": 2.27, "screened hybrid": 2.52, "r²SCAN+rVV10": 2.1, "rev-vdW-DF2": 1.97, "r²SCAN+rVV10 with spin–orbit coupling": 1.86}, "below_the_conduction_band_eV": {"HSE06": -0.19, "screened hybrid": 0.05, "r²SCAN+rVV10": -0.4, "rev-vdW-DF2": -0.37, "r²SCAN+rVV10 with spin–orbit coupling": -0.45}}], "agreement_of_the_methods": "HSE06, r²SCAN+rVV10 and rev-vdW-DF2 agree on the sign of the formation energy from the elements, and span 0.55 eV, or 11% of the largest. HSE06, screened hybrid, r²SCAN+rVV10 and rev-vdW-DF2 agree on its charge at mid-gap, though a level lies close to there. From the vacuum, the 4 functionals' (+1/0) levels span 0.04 eV, or 2% of HSE06's gap. From the vacuum, the 4 functionals' (0/-1) levels span 0.07 eV, or 3% of HSE06's gap. From the vacuum, the 4 functionals' (-1/-2) levels span 0.13 eV, or 6% of HSE06's gap.", "states": [{"charge": 1, "method": "HSE06", "net_spin_μB": 2, "structure": "One Sb lies on a site of W, with 6 Se at 2.67 Å and 6 W at 3.45 Å.", "largest_moments_μB": ["W 0.27", "W 0.27", "W 0.26", "W 0.26", "W 0.25", "W 0.25"], "Bader_charges_e": ["Sb +1.19"], "one_electron_levels_in_the_gap_eV": {"HSE06": ["0.08 (×2): up, filled, 67% on W, 31% on Se", "1.06: up, empty, 69% on Se, 20% on W, 11% on Sb", "1.64: up, empty, 72% on W, 27% on Se", "2.00 (×2): up, empty, 56% on W, 42% on Se", "0.19: down, filled, 52% on W, 40% on Se, 8% on Sb", "0.70 (×2): down, empty, 62% on W, 35% on Se", "1.30: down, empty, 59% on Se, 33% on W, 7% on Sb"], "r²SCAN+rVV10 with spin–orbit coupling": ["0.21 (×2): empty", "0.68 (×2): empty", "1.31 (×2): empty"]}, "charge_correction_eV": 0.74, "nearest_atoms": ["Sb 0.00 0.00 0.00", "Se 1.82 -1.06 1.64", "Se -1.82 -1.06 1.64", "Se 1.82 -1.06 -1.64", "Se -1.82 -1.06 -1.65", "Se 0.00 2.10 1.65", "Se 0.00 2.10 -1.65", "W 1.69 3.01 0.00", "W -1.69 3.01 0.00", "W 3.45 -0.04 0.00", "W -3.45 -0.05 0.00", "W -1.76 -2.97 0.00", "W 1.76 -2.97 0.00"], "next_states_found": [{"higher_by_eV": {"HSE06": 0.02}, "net_spin_μB": 0, "structure": "One Sb lies 0.24 Å sideways from a site of W, with 6 Se at 2.62 (×4) and 2.80 (×2) Å and 4 W at 3.19 (×2) and 3.47 (×2) Å. Its moments are opposed (a broken-symmetry state), so this isn't a true gap between multiplets."}, {"higher_by_eV": {"HSE06": 0.36}, "net_spin_μB": 4, "structure": "One Sb lies on a site of W, with 6 Se at 2.71 Å and 6 W at 3.43 Å."}]}, {"charge": 0, "method": "HSE06", "net_spin_μB": 1, "structure": "One Sb lies 0.25 Å sideways from a site of W, with 6 Se at 2.64 (×4) and 2.80 (×2) Å and 4 W at 3.19 (×2) and 3.47 (×2) Å.", "largest_moments_μB": ["W 0.30", "W 0.30", "W 0.16", "W 0.16"], "Bader_charges_e": ["Sb +1.14"], "one_electron_levels_in_the_gap_eV": {"HSE06": ["0.14: up, filled, 61% on W, 36% on Se", "0.22: up, filled, 67% on W, 32% on Se", "1.23: up, empty, 65% on Se, 25% on W, 10% on Sb", "1.83: up, empty, 70% on W, 29% on Se", "0.13: down, filled, 63% on W, 32% on Se", "0.24: down, filled, 50% on W, 42% on Se, 8% on Sb", "0.90: down, empty, 64% on W, 34% on Se", "1.39: down, empty, 58% on Se, 35% on W, 7% on Sb"], "r²SCAN+rVV10 with spin–orbit coupling": ["0.14: filled", "0.39: empty", "0.72: empty", "0.82: empty", "1.27: empty"]}, "nearest_atoms": ["Sb 0.00 0.00 0.00", "Se -1.98 -1.14 1.61", "Se -1.98 -1.14 -1.61", "Se -0.26 2.01 1.68", "Se -0.26 2.01 -1.68", "Se 1.61 -1.23 1.68", "Se 1.61 -1.23 -1.68", "W 3.18 -0.12 0.00", "W 1.49 2.82 0.00", "W -3.65 -0.18 0.00", "W -1.98 -3.07 0.00", "W -1.90 2.91 0.00", "W 1.57 -3.10 0.00"]}, {"charge": -1, "method": "HSE06", "net_spin_μB": 0, "structure": "One Sb lies on a site of W, with 6 Se at 2.65 Å and 6 W at 3.42 (×3) and 3.44 (×3) Å.", "Bader_charges_e": ["Sb +1.27"], "one_electron_levels_in_the_gap_eV": {"HSE06": ["0.19: filled, 62% on W, 32% on Se, 6% on Sb", "0.44 (×2): filled, 63% on W, 34% on Se", "1.38: empty, 66% on Se, 24% on W, 10% on Sb"], "r²SCAN+rVV10 with spin–orbit coupling": ["0.04 (×2): filled", "0.32 (×2): filled", "0.85 (×2): empty"]}, "charge_correction_eV": 0.73, "nearest_atoms": ["Sb 0.00 0.00 0.00", "Se -1.81 -1.05 1.64", "Se -1.81 -1.05 -1.64", "Se -0.01 2.08 1.64", "Se -0.01 2.08 -1.64", "Se 1.80 -1.05 1.64", "Se 1.80 -1.05 -1.64", "W 3.42 -0.02 0.00", "W 1.69 2.97 0.00", "W -3.44 -0.02 0.00", "W -1.74 -2.97 0.00", "W -1.71 2.98 0.00", "W 1.72 -2.97 0.00"], "next_states_found": [{"higher_by_eV": {"HSE06": 0.38}, "net_spin_μB": 2, "structure": "One Sb lies 0.17 Å sideways from a site of W, with 6 Se at 2.68 (×4) and 2.81 (×2) Å and 6 W at 3.24 (×2), 3.44 (×2) and 3.58 (×2) Å."}]}, {"charge": -2, "method": "HSE06", "net_spin_μB": 1, "structure": "One Sb lies 0.05 Å sideways from a site of W, with 6 Se at 2.68 (×2) and 2.71 (×4) Å and 6 W at 3.38 (×2), 3.40, 3.44 (×2) and 3.46 Å.", "largest_moments_μB": ["Se 0.11", "Se 0.11", "Se 0.10", "Se 0.10", "Se 0.10", "Se 0.10", "Sb 0.09"], "Bader_charges_e": ["Sb +1.19"], "one_electron_levels_in_the_gap_eV": {"HSE06": ["0.36: up, filled, 62% on W, 31% on Se, 7% on Sb", "0.52 (×2): up, filled, 60% on W, 36% on Se", "1.02: up, filled, 66% on Se, 25% on W, 9% on Sb", "0.41: down, filled, 63% on W, 30% on Se, 7% on Sb", "0.65 (×2): down, filled, 60% on W, 36% on Se", "1.56: down, empty, 67% on Se, 24% on W, 9% on Sb"], "r²SCAN+rVV10 with spin–orbit coupling": ["0.13: filled", "0.19 (×2): filled", "0.29: filled", "0.41: filled", "0.50: filled", "0.78: filled", "1.01: empty"]}, "charge_correction_eV": 3.0, "nearest_atoms": ["Sb 0.00 0.00 0.00", "Se -1.85 -1.04 1.68", "Se -1.85 -1.04 -1.68", "Se 1.78 -1.06 1.71", "Se 1.78 -1.06 -1.71", "Se -0.05 2.10 1.69", "Se -0.05 2.10 -1.69", "W 3.37 -0.02 0.00", "W 1.65 2.96 0.00", "W 1.68 -2.95 0.00", "W -1.77 -2.95 0.00", "W -3.46 -0.03 0.00", "W -1.73 2.97 0.00"]}], "run_times": ["r²SCAN+rVV10 single point in our DFT code (48 atoms): 18 s on 4 vCPUs (AMD EPYC).", "r²SCAN+rVV10 rough relaxations of the search, up to eight in turn, in our DFT code, 16 runs (48 atoms): 40 to 1,390 s each on 4 vCPUs (AMD EPYC).", "relaxations with a learned potential, and not DFT (48 atoms): 9 s on one shared H100.", "relaxations with the learned potential PET-MAD, and not DFT (48 atoms): 105 s on 16 vCPUs (AMD EPYC).", "r²SCAN+rVV10 single point in our DFT code, 7 runs (108 atoms): 36 to 113 s each on 16 vCPUs (AMD EPYC).", "r²SCAN+rVV10 relaxation in our DFT code, 10 runs (108 atoms): 68 to 266 s each on 16 vCPUs (AMD EPYC).", "HSE06 single point in our DFT code (108 atoms): 14 s on one H200.", "HSE06 relaxation in our DFT code, 12 runs (108 atoms): 14 to 41 s each on one H200.", "HSE06 relaxation in our DFT code (108 atoms): 18 s on one H100.", "HSE06 search for a lower electronic state in our DFT code, 5 runs (108 atoms): 39 to 50 s each on one H200.", "r²SCAN+rVV10 search for a lower electronic state in our DFT code, 6 runs (108 atoms): 319 to 2,496 s each on 16 vCPUs (AMD EPYC, Intel Xeon).", "screened hybrid single point in our DFT code (108 atoms): 24 s on one H100.", "screened hybrid single point with a search for a lower electronic state in our DFT code, 5 runs (108 atoms): 44 to 113 s each on one H200.", "rev-vdW-DF2 single point in our DFT code (108 atoms): 27 s on 16 vCPUs (AMD EPYC).", "rev-vdW-DF2 relaxation with a search for a lower electronic state in our DFT code, 5 runs (108 atoms): 77 to 331 s each on 16 vCPUs (AMD EPYC).", "r²SCAN+rVV10 spin–orbit single point in our DFT code (108 atoms): 14 s on one H100.", "r²SCAN+rVV10 spin–orbit single point with a search for a lower electronic state in our DFT code, 5 runs (108 atoms): 25 to 55 s each on one H200.", "HSE06 search for a lower electronic state in our DFT code (108 atoms): 4,585 s on 32 vCPUs (Intel Xeon)."]}